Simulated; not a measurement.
{"formula": "Ra2Te3", "space_group": "P-1", "property": "spin–orbit splittings at the band edges", "method": {"name": "r²SCAN with spin–orbit coupling", "program": "dft", "known_error": "In our tests on 11 semiconductors with no atom heavier than tellurium, r²SCAN's split-off energies were typically 5% under the measured ones (in Carrier and Wei, arXiv:cond-mat/0403409), while its gaps are usually too narrow, and its spin splittings have had only one test against measurement (Sakano et al., arXiv:1205.3005)."}, "notes": ["The bands, and so the gap, were made self-consistent with spin–orbit coupling, with no atom moved.", "The crystal has an inversion, which with time reversal keeps every level twofold, so no band's spins are split.", "Coordinates of k are in the reciprocal axes of the conventional cell.", "The remaining notes are on the crystal's structure and ground state.", "The crystal's structure is within 0.1 Å of space group C2/m.", "Nearly all the compounds of Ra from which the hull is built are copies of like elements' compounds, so a missing competing phase is likelier than usual.", "Without spin–orbit coupling, a narrow gap in r²SCAN+rVV10 of a compound of Sb, Te, Hg or Tl can be too wide as well as too narrow."], "values": {"r²SCAN_gap_without_the_coupling_eV": 1.23, "r²SCAN_gap_with_the_coupling_eV": 1.19, "valence_top_at": "zone-boundary point k = (0.5, 0, 0)", "conduction_bottom_at": "near k = (0.16, 0.15, −0.16)", "valence_spin_splitting_meV": 0, "valence_spin_splitting_coefficient_α_eV_Å": 0, "conduction_spin_splitting_meV": 0, "conduction_spin_splitting_coefficient_α_eV_Å": 0}, "structure": {"cell": {"a": 5.666, "b": 5.701, "c": 7.312, "alpha": 81.29, "beta": 80.99, "gamma": 73.08}, "sites": [["Ra", "2i", 0.3169, 0.3142, 0.2289], ["Te", "1a", 0, 0, 0], ["Te", "2i", 0.2987, 0.2991, 0.7204]], "relaxed_in": "r²SCAN+rVV10", "starting_structure": "a guess, made by putting other elements into another crystal's structure, with its cell estimated from like compounds, by learned potentials and a fit to DFT's volumes"}, "ground_state": {"method": "r²SCAN+rVV10", "program": "dft", "energy_above_hull_meV_per_atom": 65, "magnetic_order": "none"}, "notes_on_the_results": {"notes": ["Without the coupling, neither edge is a threefold level that lies clear of the other bands, so no split-off energy is given."]}, "run_times": {"this_property": ["r²SCAN single point, 2 runs (5 atoms): 12 s (48 k-points) and 50 s (210 k-points) on 4 vCPUs (Intel Xeon).", "r²SCAN single point with band energies, 3 runs (5 atoms, 48 k-points): from 25 s (bands at 75 k-points) to 73 s (bands at 185 k-points) on 4 vCPUs (Intel Xeon), summing to 2.2 min.", "r²SCAN+SOC single point with band energies (5 atoms, 48 k-points, with a search for the band edges over many further k-points): 8.6 min on 16 vCPUs (Intel Xeon).", "Together these used 2.5 vCPU-hours."]}}